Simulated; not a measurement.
{"formula": "NaIn2UCl6", "space_group": "R3", "property": "refractive index and optical absorption", "method": {"name": "r²SCAN+U by independent particles, moved to HSE06's gap, without excitons, local fields, phonons or spin–orbit coupling", "program": "dft", "known_error": "We have no test on magnets, and in our tests on 54 other crystals with direct gaps over 1.2 eV, it missed the refractive index measured below the gap by 3% on average."}, "notes": ["In a magnet one shift for all transitions is crude, and those within an ion's own shell, which colour many such crystals, are missing. With uranium, spin–orbit coupling could lower the edge by anything from almost nothing to about 1.2 eV, and no value from this spectrum is corrected for that. If p, d or f levels of uranium form a band edge, spin–orbit coupling mixes them, which can brighten a weak or forbidden transition, though not one that parity forbids. r²SCAN+U misplaces the f levels of uranium, so the transitions from or to them are unreliable.", "Spin–orbit coupling, which is left out, splits a partly filled f shell, and may change the gap and this spectrum markedly.", "The onsets share the error of HSE06's gap. We have no test on such magnets, and in our tests on four magnetic dioxides of actinides HSE06 missed the measured gap by 0.3 eV on average.", "Coordinates of k are in the reciprocal axes of the conventional cell.", "The remaining notes are on the crystal's structure and ground state.", "The ground state's moments on uranium are the spins alone, without the orbital moments that spin–orbit coupling brings. The real moments on uranium, and their order, may be quite different, or they may vanish.", "In our tests on UO₂, CeO₂ and CeF₃, the gap in r²SCAN+U was about 1 to 3 eV too narrow (against the measured gaps in Chen and Kaltsoyannis, J. Phys. Chem. C 126, 11426, 2022; Lukens et al., Chemical Science, 2023; and Itoh et al., Journal of Luminescence, 2009).", "With spin–orbit coupling a gap in r²SCAN+U is usually too narrow, so it needn't be nearer the real one than the gap without.", "r²SCAN+U can choose the wrong magnetic order, or give one to a crystal that really has none."], "caution": "The crystal's structure or ground state is in some doubt; see the notes after the results.", "structure": {"cell": {"a": 7.649, "c": 18.598}, "sites": [["Na", "3a", 0, 0, 0], ["In", "3a", 0, 0, 0.2188], ["In", "3a", 0, 0, 0.7228], ["U", "3a", 0, 0, 0.5036], ["Cl", "9b", 0.017, 0.5866, 0.7637], ["Cl", "9b", 0.0258, 0.4284, 0.2656]], "relaxed_in": "r²SCAN+U (U = 1 eV on uranium)", "starting_structure": "a calculated one from the Alexandria database"}, "values": {"refractive_index_at_long_wavelengths": 1.88, "electronic_permittivity": 3.52, "refractive_index_at_589_nm": 1.95, "birefringence_at_long_wavelengths": 0.004, "birefringence_at_589_nm": 0.004, "abbe_number": null, "onset_of_direct_absorption_at_1_per_μm_eV": 2.81, "onset_above_band_gap_eV": 0.14, "onset_of_direct_absorption_at_10_per_μm_eV": 3.6, "direct_absorption_at_589_nm_per_μm": 0, "efficiency_of_an_ideal_solar_cell_0.5_μm_thick_by_direct_absorption_percent": 6.6}, "ground_state": {"method": "r²SCAN+U", "program": "dft", "energy_above_hull_meV_per_atom": 39, "magnetic_order": "ferromagnetic", "kind_of_order_is_decided_in_this_method": false}, "notes_on_the_results": {"notes": ["Every transition is moved up by 0.58 eV, which makes the least direct gap 2.70 eV, as in HSE06. The band gap in HSE06 is 2.67 eV, and without phonons nothing is absorbed between the two.", "The transition across r²SCAN+U's least direct gap, at the zone-boundary point k = (0, 0, 1.5), is forbidden or nearly so: its Kane energy 2|p|²/m is under 0.01 eV. The first transition at that point whose mean Kane energy is 1 eV or more lies 2.06 eV higher.", "The polarisations' onsets lie close together: their spread, from where one reaches 1 per μm to where all do, is 0.03 eV.", "Up to 10 eV, the mean ε₂, smoothed by 0.1 eV, has peaks of 0.84 at 3.5 eV, 4.1 at 5.2 eV and 5.6 at 6.6 eV.", "The mean index rises by 0.0724 from 656 to 486 nm, for an Abbe number of 13.1, which doesn't count, since the crystal absorbs at or near those wavelengths.", "Sunlight (AM1.5G) offers 4.3 mA/cm² above the band gap of 2.67 eV, of which a film 500 nm thick on a mirror, with no reflection at its front, absorbs 3.1. With only the radiative loss of a perfect absorber with that gap, a film's efficiency would be 6.6%.", "The remaining notes are on the crystal's structure and ground state.", "The magnetic order is undecided, since the lowest states are too close to rank with confidence. The spins lie 7.6 Å or more apart and hardly couple, so they would be paramagnetic at all but the lowest temperatures."]}, "run_times": {"this_property": ["HSE06 single point with band energies, 2 runs (10 atoms, 3×3×3 k-mesh, bands at 3 k-points, spin-polarised): 2.3 to 3.4 min each on 16 vCPUs (Intel Xeon).", "PBEsol+U single point, 3 runs (10 atoms, 2×2×2 k-mesh, spin-polarised): 12 to 92 s each on 4 vCPUs (Intel Xeon), summing to 2.4 min.", "PBEsol+U search for the lowest filling of the orbitals (10 atoms, 2×2×2 k-mesh, spin-polarised, light settings): 2.1 min on 4 vCPUs (Intel Xeon).", "r²SCAN+U single point with independent-particle optics, 2 runs (10 atoms, 128 k-points, spin-polarised): 78 s (1 k-point for the optics, 32 empty bands) and 17 min (67 empty bands, k·p interpolation between the k-points) on 16 vCPUs (Intel Xeon).", "Together these used 6.7 vCPU-hours."]}}